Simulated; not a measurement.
{"formula": "Ca2Al2SnSi6O18(OH)2·2H2O", "space_group": "P2_1/c", "property": "band gap", "method": {"name": "HSE06, without phonons or spin–orbit coupling, but for the values that name the coupling", "program": "dft"}, "notes": ["The change that spin–orbit coupling makes to the gap is from HSE06 made self-consistent with it.", "Coordinates of k are in the reciprocal axes of the conventional cell."], "structure": {"cell": {"a": 7.468, "b": 7.732, "c": 15.802, "beta": 101.2}, "sites": [["Ca", "4e", 0.0018, 0.1867, 0.7991], ["Al", "4e", 0.3159, 0.5257, 0.2295], ["Sn", "2a", 0, 0, 0], ["H", "4e", 0.1663, 0.5268, 0.8787], ["H", "4e", 0.2113, 0.6356, 0.3591], ["H", "4e", 0.2815, 0.0135, 0.3093], ["Si", "4e", 0.2877, 0.6717, 0.0445], ["Si", "4e", 0.3088, 0.1483, 0.1663], ["Si", "4e", 0.3338, 0.216, 0.4923], ["O", "4e", 0.1415, 0.0241, 0.1241], ["O", "4e", 0.1554, 0.007, 0.3184], ["O", "4e", 0.1654, 0.6963, 0.4795], ["O", "4e", 0.162, 0.1701, 0.9459], ["O", "4e", 0.1782, 0.6068, 0.2984], ["O", "4e", 0.2288, 0.6476, 0.1369], ["O", "4e", 0.2357, 0.1875, 0.7143], ["O", "4e", 0.2701, 0.0141, 0.4931], ["O", "4e", 0.4114, 0.223, 0.0912], ["O", "4e", 0.4502, 0.0399, 0.237], ["O", "4e", 0.4964, 0.227, 0.4381]], "relaxed_in": "r²SCAN", "starting_structure": "a measured one from the Crystallography Open Database"}, "values": {"band_gap_eV": 6.42, "gap_type": "indirect", "valence_top_at": "zone-boundary point k = (0.5, 0.5, −0.5)", "conduction_bottom_at": "Γ", "least_direct_gap_eV": 6.55, "least_direct_gap_at": "Γ", "band_gap_with_spin_orbit_eV": 6.42, "least_direct_gap_with_spin_orbit_eV": 6.55}, "ground_state": {"method": "r²SCAN", "program": "dft", "energy_above_hull_meV_per_atom": 0, "band_gap_eV": 5.24, "band_gap_with_spin_orbit_eV": 5.24, "magnetic_order": "none"}, "notes_on_the_results": {"on_the_method": {"known_error": "In our tests on 19 crystals other than halides to which it gave over 6 eV, HSE06 missed the measured gap, mostly an edge of absorption, by 0.65 eV on average, and was usually too narrow."}}, "run_times": {"this_property": ["HSE06 single point with band energies, 2 runs (78 atoms, 9 k-points): 30 s (bands at 1 k-point) and 43 s (bands at 7 k-points) on 32 vCPUs (AMD EPYC).", "HSE06+SOC single point with band energies (78 atoms, 9 k-points, bands at 1 k-point): 3.5 min on 32 vCPUs (AMD EPYC).", "Together these used 2.5 vCPU-hours."]}}